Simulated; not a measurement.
{"formula": "AgV3O8", "space_group": "C2/m", "property": "band gap under pressure", "method": {"name": "r²SCAN, from cells of slightly less and more volume with the shape and atoms relaxed, at 0 K", "program": "dft", "known_error": "In our tests of r²SCAN on nine mostly stiff crystals without moments, the gap's dE/d ln V was on average 1.0 eV from the measured one and its dE/dP 7 meV per GPa, though a soft crystal's error per GPa can be many times that."}, "notes": ["The remaining notes are on the crystal's structure and ground state.", "r²SCAN puts Cu's and Ag's filled d levels too high, so such a compound's gap is typically 0.8 to 1.5 eV too narrow, and can close."], "caution": "Some of these results are doubtful; see the notes after them.", "structure": {"cell": {"a": 8.609, "b": 5.506, "c": 7.072, "beta": 94.82}, "sites": [["Ag", "2a", 0, 0, 0], ["V", "2c", 0, 0, 0.5], ["V", "4i", 0.3432, 0, 0.2831], ["O", "4i", 0.2067, 0, 0.4472], ["O", "4i", 0.2518, 0, 0.0724], ["O", "8j", 0.0419, 0.2363, 0.6879]], "relaxed_in": "r²SCAN", "starting_structure": "a calculated one from the Open Quantum Materials Database"}, "values": {"gap_slope_with_pressure_meV_per_GPa": -83.7, "gap_slope_with_log_volume_eV": 2.63, "least_direct_gap_slope_with_log_volume_eV": null, "hydrostatic_bulk_modulus_GPa": 31.4}, "ground_state": {"method": "r²SCAN", "program": "dft", "energy_above_hull_meV_per_atom": 70, "band_gap_eV": 0.43, "magnetic_order": "none"}, "notes_on_the_results": {"notes": ["With 2% less and more volume (steps of 0.02 in ln V), and the shape and atoms relaxed, the pressure changes by +0.71 and −0.55 GPa, which is a bulk modulus of 31.4 GPa. Each 1% of volume changes a by 0.30%, b by 0.00% and c by 0.75%, and the angles too.", "The r²SCAN gap changes by −50 meV when squeezed and by +55 meV when stretched, so dE/d ln V is 2.63 eV and dE/dP is −83.7 meV per GPa.", "The least direct gap changes by −18 meV when squeezed and by +27 meV when stretched. Those make no single slope. The squeezed side alone gives a dE/d ln V of 0.90 eV and the stretched side 1.35, and neither counts as a result.", "In this method a strain lowers the structure's energy, so it is mechanically unstable, and these results are for it with its symmetry kept.", "The remaining notes are on the crystal's structure and ground state.", "The crystal lies 70 meV per atom above another structure of this formula, one from Alexandria in space group P2_1/m."]}, "run_times": {"this_property": ["r²SCAN relaxation in a fixed cell, 7 runs (12 atoms, 240 k-points): from 12 s (2 steps) to 49 s (6 steps) on 16 vCPUs, summing to 2.6 min.", "r²SCAN single point with band energies, 3 runs (12 atoms, 144 k-points): from 20 s (bands at 51 k-points) to 21 s (bands at 53 k-points) on 4 vCPUs (Intel Xeon), summing to 61 s.", "Together these used 45 vCPU-minutes."]}}